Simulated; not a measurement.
{"formula": "Rh4PtB2", "space_group": "Ima2", "property": "Bader charges", "method": {"name": "r²SCAN, with Bader's analysis of the density", "program": "our DFT code", "known_error": "In our tests on over 100 crystals, our DFT code's and VASP's mean charges of an element differed by 0.01 e in the median, and by about 0.3 e at most, in perchlorates, where our DFT code's match a calculation with all the electrons."}, "notes": ["Sites are numbered by element in the order of the structure's list, and are given only where an element's atoms differ by 0.05 e or more.", "A Bader charge is not an oxidation state: in a salt it's usually smaller, and in an alloy it also counts how the atoms share the space.", "Our own script averages the atoms' charges, and gives any maximum of the density on a bond between two like atoms of a non-metal or metalloid to those atoms.", "Electrons between the atoms, as in an electride, count as an atom's unless the density has a maximum there.", "The values leave out spin–orbit coupling."], "structure": {"cell": {"a": 5.638, "b": 12.577, "c": 4.823}, "sites": [["Rh", "4b", 0.25, 0.0018, 0], ["Rh", "4b", 0.25, 0.6091, 0.0025], ["Rh", "8c", 0.015, 0.1885, -0.0008], ["Pt", "4b", 0.25, 0.1118, 0.5099], ["B", "4a", 0, 0, 0.3243], ["B", "4b", 0.25, 0.7501, 0.2519]], "relaxed_in": "r²SCAN", "starting_structure": "a calculated one from the Alexandria database"}, "values": {"mean_charges_e": {"Rh": -0.05, "Pt": -0.4, "B": 0.3}, "charges_of_unlike_sites_e": {"Rh1": -0.1, "Rh2": -0.04, "Rh3": -0.03, "B1": 0.33, "B2": 0.26}, "mean_basin_volumes_Å3": {"Rh": 14.2, "Pt": 17.1, "B": 5.8}}, "ground_state": {"method": "r²SCAN", "program": "our DFT code", "energy_above_hull_meV_per_atom": 91, "magnetic_order": "none"}, "run_times": {"this_property": ["Our DFT code, r²SCAN single point with Bader charges (14 atoms, 480 k-points): 34 s on 16 vCPUs (Intel Xeon)."]}}